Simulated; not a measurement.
{"series": "A free film of antipolar orthorhombic (Pbca) HfO2 with (211) faces, 5 layers of cations thick, bare", "what_changes": "the strain", "about": "These values are gathered from the members' own records, and the series may have further members that aren't given here. A pair of members is compared in the methods that have both. The methods disagree on it if two put it in opposite orders, each by more than any stated margin, and it's otherwise too close to tell if one is within that margin. Signs are counted likewise. A percentage is null where the mean size is within the margin. Agreement between methods doesn't show that they're right.", "quantities": [{"quantity": "the mean surface energy of its two faces, in J/m²", "methods_and_checks": ["Single points, in VASP unless another code is named, on r²SCAN+rVV10 structures that the learned potential PET-MAD searched, at 0 K with static nuclei. One-shot HSE06 is HSE06's energy and levels on r²SCAN+rVV10's orbitals, without self-consistency. r²SCAN+rVV10's bare surface energies, as means over Wulff shapes, against 17 measured on oxides, nearly all by calorimetry on powders: 28% off on average (our mark is 25%), and 7 are too large in size; the changes between them are 79% off (mark 50%), and 37 of 49 go the right way. This missed our marks. The measurements disagree too: monoclinic ZrO2 has 3.45 J/m² by its heat of solution (Radha et al., 2009), and 1.93 by that of adsorbing water (Drazin and Castro, 2015). r²SCAN+rVV10's shifts of the outer atoms, against 18 from diffraction on TiO2, Al2O3, MgO and ZnO: 64% off on average (our mark is 40%), and 12 are too large in size; 16 of 18 have the right sign. This missed our marks. A search with twice the effort, from another seed, found a lower form, by over 0.02 J/m², in 0 of 40 bare films that keep their phase. The largest gain was 0.00 J/m², or 0% of their mean surface energy. The records give the forms so found, but a film with no such start may have missed as much."], "members": [{"member": "at -3% biaxial strain", "r²SCAN+rVV10": 1.464, "r²SCAN": 1.183, "PBEsol": 1.114, "LDA": 1.386, "one-shot HSE06": 1.042}, {"member": "at -1.5% biaxial strain", "r²SCAN+rVV10": 1.561, "r²SCAN": 1.29, "PBEsol": 1.215, "LDA": 1.477, "one-shot HSE06": 1.149}, {"member": "at its crystal's own lattice", "r²SCAN+rVV10": 1.639, "r²SCAN": 1.377, "PBEsol": 1.298, "LDA": 1.548, "one-shot HSE06": 1.238}, {"member": "at +1.5% biaxial strain", "note": "A film that we count as having left this phase is 0.05 J/m² lower in r²SCAN+rVV10.", "r²SCAN+rVV10": 1.703, "r²SCAN": 1.448, "PBEsol": 1.366, "LDA": 1.608, "one-shot HSE06": 1.314}, {"member": "at +3% biaxial strain", "note": "A film that we count as having left this phase is 0.14 J/m² lower in r²SCAN+rVV10. Any faces with which it leaves its phase are passed over, so its faces needn't be those that it has at other thicknesses.", "r²SCAN+rVV10": 1.731, "r²SCAN": 1.483, "PBEsol": 1.38, "LDA": 1.584, "one-shot HSE06": 1.332}, {"member": "with its lattice free", "r²SCAN+rVV10": 1.59, "r²SCAN": 1.345, "PBEsol": 1.252, "LDA": 1.445, "one-shot HSE06": 1.197}], "agreement": {"margin": 0.02, "all methods": {"on_each_member's_sign": {"agree": 6, "disagree": 0}, "on_each_pair's_order": {"agree": 13, "disagree": 2}}, "r²SCAN against r²SCAN+rVV10": {"on_each_member's_sign": {"agree": 6, "disagree": 0}, "on_each_pair's_order": {"agree": 15, "disagree": 0}, "mean_difference": -0.26, "mean_absolute_difference_as_percent_of_the_mean_size": 16.1, "mean_absolute_difference_in_changes_between_members_as_percent_of_their_mean_size": 14.1}, "PBEsol against r²SCAN+rVV10": {"on_each_member's_sign": {"agree": 6, "disagree": 0}, "on_each_pair's_order": {"agree": 14, "disagree": 0, "too_close_to_tell": 1}, "mean_difference": -0.344, "mean_absolute_difference_as_percent_of_the_mean_size": 21.3, "mean_absolute_difference_in_changes_between_members_as_percent_of_their_mean_size": 6.1}, "LDA against r²SCAN+rVV10": {"on_each_member's_sign": {"agree": 6, "disagree": 0}, "on_each_pair's_order": {"agree": 13, "disagree": 2}, "mean_difference": -0.107, "mean_absolute_difference_as_percent_of_the_mean_size": 6.6, "mean_absolute_difference_in_changes_between_members_as_percent_of_their_mean_size": 29.4}, "one-shot HSE06 against r²SCAN+rVV10": {"on_each_member's_sign": {"agree": 6, "disagree": 0}, "on_each_pair's_order": {"agree": 14, "disagree": 0, "too_close_to_tell": 1}, "mean_difference": -0.403, "mean_absolute_difference_as_percent_of_the_mean_size": 24.9, "mean_absolute_difference_in_changes_between_members_as_percent_of_their_mean_size": 12.4}}}, {"quantity": "the film's energy over the compound's usual crystal, in meV per cation", "methods_and_checks": ["Single points, in VASP unless another code is named, on r²SCAN+rVV10 structures that the learned potential PET-MAD searched, at 0 K with static nuclei. One-shot HSE06 is HSE06's energy and levels on r²SCAN+rVV10's orbitals, without self-consistency. r²SCAN+rVV10's bare surface energies, as means over Wulff shapes, against 17 measured on oxides, nearly all by calorimetry on powders: 28% off on average (our mark is 25%), and 7 are too large in size; the changes between them are 79% off (mark 50%), and 37 of 49 go the right way. This missed our marks. The measurements disagree too: monoclinic ZrO2 has 3.45 J/m² by its heat of solution (Radha et al., 2009), and 1.93 by that of adsorbing water (Drazin and Castro, 2015). r²SCAN+rVV10's shifts of the outer atoms, against 18 from diffraction on TiO2, Al2O3, MgO and ZnO: 64% off on average (our mark is 40%), and 12 are too large in size; 16 of 18 have the right sign. This missed our marks. A search with twice the effort, from another seed, found a lower form, by over 0.02 J/m², in 0 of 40 bare films that keep their phase. The largest gain was 0.00 J/m², or 0% of their mean surface energy. The records give the forms so found, but a film with no such start may have missed as much."], "members": [{"member": "at -3% biaxial strain", "r²SCAN+rVV10": 498.7, "r²SCAN": 458.0, "PBEsol": 421.3, "LDA": 438.9, "one-shot HSE06": 425.5}, {"member": "at -1.5% biaxial strain", "r²SCAN+rVV10": 468.5, "r²SCAN": 421.4, "PBEsol": 392.6, "LDA": 430.0, "one-shot HSE06": 392.4}, {"member": "at its crystal's own lattice", "r²SCAN+rVV10": 481.6, "r²SCAN": 428.4, "PBEsol": 404.7, "LDA": 461.1, "one-shot HSE06": 402.7}, {"member": "at +1.5% biaxial strain", "note": "A film that we count as having left this phase is 0.05 J/m² lower in r²SCAN+rVV10.", "r²SCAN+rVV10": 533.4, "r²SCAN": 473.9, "PBEsol": 452.9, "LDA": 528.6, "one-shot HSE06": 451.8}, {"member": "at +3% biaxial strain", "note": "A film that we count as having left this phase is 0.14 J/m² lower in r²SCAN+rVV10. Any faces with which it leaves its phase are passed over, so its faces needn't be those that it has at other thicknesses.", "r²SCAN+rVV10": 611.2, "r²SCAN": 545.8, "PBEsol": 520.0, "LDA": 604.7, "one-shot HSE06": 519.7}, {"member": "with its lattice free", "r²SCAN+rVV10": 467.8, "r²SCAN": 419.8, "PBEsol": 391.9, "LDA": 432.4, "one-shot HSE06": 391.2}], "agreement": {"margin": 3.0, "all methods": {"on_each_member's_sign": {"agree": 6, "disagree": 0}, "on_each_pair's_order": {"agree": 13, "disagree": 1, "too_close_to_tell": 1}}, "r²SCAN against r²SCAN+rVV10": {"on_each_member's_sign": {"agree": 6, "disagree": 0}, "on_each_pair's_order": {"agree": 14, "disagree": 0, "too_close_to_tell": 1}, "mean_difference": -52.3, "mean_absolute_difference_as_percent_of_the_mean_size": 10.3, "mean_absolute_difference_in_changes_between_members_as_percent_of_their_mean_size": 17.9}, "PBEsol against r²SCAN+rVV10": {"on_each_member's_sign": {"agree": 6, "disagree": 0}, "on_each_pair's_order": {"agree": 14, "disagree": 0, "too_close_to_tell": 1}, "mean_difference": -79.6, "mean_absolute_difference_as_percent_of_the_mean_size": 15.6, "mean_absolute_difference_in_changes_between_members_as_percent_of_their_mean_size": 9.8}, "LDA against r²SCAN+rVV10": {"on_each_member's_sign": {"agree": 6, "disagree": 0}, "on_each_pair's_order": {"agree": 13, "disagree": 1, "too_close_to_tell": 1}, "mean_difference": -27.6, "mean_absolute_difference_as_percent_of_the_mean_size": 5.4, "mean_absolute_difference_in_changes_between_members_as_percent_of_their_mean_size": 41.5}, "one-shot HSE06 against r²SCAN+rVV10": {"on_each_member's_sign": {"agree": 6, "disagree": 0}, "on_each_pair's_order": {"agree": 14, "disagree": 0, "too_close_to_tell": 1}, "mean_difference": -79.7, "mean_absolute_difference_as_percent_of_the_mean_size": 15.6, "mean_absolute_difference_in_changes_between_members_as_percent_of_their_mean_size": 11.9}}}, {"quantity": "the film's gap, in eV", "methods_and_checks": ["Single points, in VASP unless another code is named, on r²SCAN+rVV10 structures that the learned potential PET-MAD searched, at 0 K with static nuclei. One-shot HSE06 is HSE06's energy and levels on r²SCAN+rVV10's orbitals, without self-consistency. The crystals' ionisation energies in HSE06, one-shot or self-consistent, against 9 from photoemission on oxides and GaN: 7% off on average (our mark is 10%), and 3 are too large in size; the changes between them are 71% off (mark 50%), and 24 of 27 go the right way. This missed our marks. A search with twice the effort, from another seed, found a lower form, by over 0.02 J/m², in 0 of 40 bare films that keep their phase. The largest gain was 0.00 J/m², or 0% of their mean surface energy. The records give the forms so found, but a film with no such start may have missed as much. One-shot gaps are wider than self-consistent ones by 10% in TiO2, 32% in CeO2, and within 5% of them in our other compounds that had both."], "members": [{"member": "at -3% biaxial strain", "r²SCAN+rVV10": 4.33, "one-shot HSE06": 5.55}, {"member": "at -1.5% biaxial strain", "r²SCAN+rVV10": 4.34, "one-shot HSE06": 5.56}, {"member": "at its crystal's own lattice", "r²SCAN+rVV10": 4.32, "one-shot HSE06": 5.55}, {"member": "at +1.5% biaxial strain", "note": "A film that we count as having left this phase is 0.05 J/m² lower in r²SCAN+rVV10.", "r²SCAN+rVV10": 4.3, "one-shot HSE06": 5.53}, {"member": "at +3% biaxial strain", "note": "A film that we count as having left this phase is 0.14 J/m² lower in r²SCAN+rVV10. Any faces with which it leaves its phase are passed over, so its faces needn't be those that it has at other thicknesses.", "r²SCAN+rVV10": 3.98, "one-shot HSE06": 5.17}, {"member": "with its lattice free", "r²SCAN+rVV10": 4.35, "one-shot HSE06": 5.57}], "agreement": {"margin": 0.05, "one-shot HSE06 against r²SCAN+rVV10": {"on_each_member's_sign": {"agree": 6, "disagree": 0}, "on_each_pair's_order": {"agree": 5, "disagree": 0, "too_close_to_tell": 10}, "mean_difference": 1.22, "mean_absolute_difference_as_percent_of_the_mean_size": 28.5, "mean_absolute_difference_in_changes_between_members_as_percent_of_their_mean_size": 11.6}}}, {"quantity": "the crystal's ionisation energy through the film's faces, as their mean, in eV", "methods_and_checks": ["Single points, in VASP unless another code is named, on r²SCAN+rVV10 structures that the learned potential PET-MAD searched, at 0 K with static nuclei. One-shot HSE06 is HSE06's energy and levels on r²SCAN+rVV10's orbitals, without self-consistency. The crystals' ionisation energies in HSE06, one-shot or self-consistent, against 9 from photoemission on oxides and GaN: 7% off on average (our mark is 10%), and 3 are too large in size; the changes between them are 71% off (mark 50%), and 24 of 27 go the right way. This missed our marks. A search with twice the effort, from another seed, found a lower form, by over 0.02 J/m², in 0 of 40 bare films that keep their phase. The largest gain was 0.00 J/m², or 0% of their mean surface energy. The records give the forms so found, but a film with no such start may have missed as much. One-shot gaps are wider than self-consistent ones by 10% in TiO2, 32% in CeO2, and within 5% of them in our other compounds that had both."], "members": [{"member": "at -3% biaxial strain", "r²SCAN+rVV10": 7.86, "one-shot HSE06": 8.62}, {"member": "at -1.5% biaxial strain", "r²SCAN+rVV10": 7.75, "one-shot HSE06": 8.51}, {"member": "at its crystal's own lattice", "r²SCAN+rVV10": 7.6, "one-shot HSE06": 8.36}, {"member": "at +1.5% biaxial strain", "note": "A film that we count as having left this phase is 0.05 J/m² lower in r²SCAN+rVV10.", "r²SCAN+rVV10": 7.45, "one-shot HSE06": 8.21}, {"member": "at +3% biaxial strain", "note": "A film that we count as having left this phase is 0.14 J/m² lower in r²SCAN+rVV10. Any faces with which it leaves its phase are passed over, so its faces needn't be those that it has at other thicknesses.", "r²SCAN+rVV10": 7.13, "one-shot HSE06": 7.88}, {"member": "with its lattice free", "r²SCAN+rVV10": 7.61, "one-shot HSE06": 8.36}], "agreement": {"margin": 0.05, "one-shot HSE06 against r²SCAN+rVV10": {"on_each_member's_sign": {"agree": 6, "disagree": 0}, "on_each_pair's_order": {"agree": 14, "disagree": 0, "too_close_to_tell": 1}, "mean_difference": 0.757, "mean_absolute_difference_as_percent_of_the_mean_size": 10.0, "mean_absolute_difference_in_changes_between_members_as_percent_of_their_mean_size": 1.8}}}, {"quantity": "the mean surface stress, in N/m", "methods_and_checks": ["Single points, in VASP unless another code is named, on r²SCAN+rVV10 structures that the learned potential PET-MAD searched, at 0 K with static nuclei. One-shot HSE06 is HSE06's energy and levels on r²SCAN+rVV10's orbitals, without self-consistency. It hasn't been checked against measurements. A search with twice the effort, from another seed, found a lower form, by over 0.02 J/m², in 0 of 40 bare films that keep their phase. The largest gain was 0.00 J/m², or 0% of their mean surface energy. The records give the forms so found, but a film with no such start may have missed as much."], "members": [{"member": "at -3% biaxial strain", "r²SCAN+rVV10": 4.98}, {"member": "at -1.5% biaxial strain", "r²SCAN+rVV10": 4.47}, {"member": "at its crystal's own lattice", "r²SCAN+rVV10": 4.0}, {"member": "at +1.5% biaxial strain", "note": "A film that we count as having left this phase is 0.05 J/m² lower in r²SCAN+rVV10.", "r²SCAN+rVV10": 3.61}, {"member": "at +3% biaxial strain", "note": "A film that we count as having left this phase is 0.14 J/m² lower in r²SCAN+rVV10. Any faces with which it leaves its phase are passed over, so its faces needn't be those that it has at other thicknesses.", "r²SCAN+rVV10": -0.03}]}]}